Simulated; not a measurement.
{"formula": "K2U2TiTe6", "space_group": "C2/m", "property": "Bader charges", "method": {"name": "r²SCAN+rVV10, with Bader's analysis of the density", "program": "our DFT code", "known_error": "In our tests on over 100 crystals, our DFT code's and VASP's mean charges of an element differed by 0.01 e in the median, and by about 0.3 e at most, in perchlorates, where our DFT code's match a calculation with all the electrons."}, "notes": ["A Bader charge is not an oxidation state: in a salt it's usually smaller, and in an alloy it also counts how the atoms share the space.", "Our own script averages the atoms' charges, and gives any maximum of the density on a bond between two like atoms of a non-metal or metalloid to those atoms.", "Electrons between the atoms, as in an electride, count as an atom's unless the density has a maximum there.", "The values leave out spin–orbit coupling.", "The remaining notes are on the crystal's structure and ground state.", "A partly filled 5f shell has several states in r²SCAN, and a calculation can end in one that is up to 0.1 eV per atom above the lowest, with another gap and another ranking of the magnetic orders. In our tests, r²SCAN's volumes for metals with moments on uranium ran from 4% too small to 7% too large.", "DFT can miss strong correlation in the 5f bands of uranium, so the real states at the Fermi level may be quite different.", "r²SCAN+rVV10 can give a metal moments that are too large, or that the real one lacks, and can choose the wrong order."], "caution": "The crystal's structure or ground state is in some doubt; see the notes after the results.", "structure": {"cell": {"a": 7.467, "b": 12.811, "c": 8.723, "beta": 107.49}, "sites": [["K", "4g", 0, 0.1737, 0], ["U", "4h", 0, 0.3316, 0.5], ["Ti", "2c", 0, 0, 0.5], ["Te", "4i", 0.2403, 0, 0.294], ["Te", "8j", 0.232, 0.1542, 0.7097]], "relaxed_in": "r²SCAN+rVV10", "starting_structure": "a calculated one from the Alexandria database"}, "values": {"mean_charges_e": {"K": 0.8, "U": 1.72, "Ti": 1.47, "Te": -1.09}, "mean_basin_volumes_Å3": {"K": 22.9, "U": 23.2, "Ti": 12.5, "Te": 47.6}}, "ground_state": {"method": "r²SCAN+rVV10", "program": "our DFT code", "energy_above_hull_meV_per_atom": 48, "magnetic_order": "ferromagnetic", "kind_of_order_is_decided_in_this_method": false}, "notes_on_the_results": {"notes": ["The remaining notes are on the crystal's structure and ground state.", "The ground state's moments on uranium are the spins alone, without the orbital moments that spin–orbit coupling brings. The real moments on uranium, and their order, may be quite different, and in many such metals they vanish.", "The magnetic order is undecided, since the lowest states are too close to rank with confidence.", "Spin–orbit coupling takes the ground state's density of states at the Fermi level from 0.32 to 0.39 per eV per atom."]}, "run_times": {"this_property": ["Our DFT code, r²SCAN+rVV10 single point with Bader charges (11 atoms, 288 k-points, spin-polarised): 73 s on 16 vCPUs (AMD EPYC)."]}}